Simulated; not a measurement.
{"formula": "In2GeSe", "space_group": "I-42d", "property": "point defect", "of": {"defect": "Fe on In's site"}, "method": {"name": "r²SCAN+rVV10 supercell at one k-point, searched from several starting structures in PBEsol, corrected for its size, and set against HSE06's band edges", "program": "VASP 6.6.1, with our DFT code for the band edges and the permittivity, and pydefect 0.10.1 for the correction", "known_error": "Twenty-nine levels of Ti to Cu, nearly all in tetrahedral semiconductors, were 0.2 eV from measured ones on average, but both in gaps of over 3.5 eV were 0.8 too high; formation energies were 0.5 eV off for Schottky and Frenkel pairs, nearly all in halides, and a like calculation of neutral oxygen vacancies was 0.8 eV off."}, "notes": ["Only the nearest neighbours are listed, so longer bonds may be left out."], "caution": "Some of these results are doubtful; see the notes after them.", "values": {"host_band_gap_eV": 0.49, "stable_charges": [0], "further_charges_may_be_stable": true, "transition_levels": [], "formation_energy_with_fermi_level_at_valence_band_top_eV": {"0": 1.68, "-1": 2.38}, "formation_energy_with_fermi_level_in_mid_gap_eV": 1.68, "growth_for_these_energies": {"favours_the_defect": "most", "chemical_potentials_from_elements_at_0_K_eV": {"Fe": -0.12, "In": 0.0}, "in_equilibrium_with": ["the phases into which the crystal would decompose, in its place", "elemental Ge", "elemental In", "solid Fe₃Ge from the Materials Project"]}, "unpaired_electrons": {"0": 5}}, "structure": {"cell": {"a": 6.122, "c": 12.458}, "sites": [["In", "8d", 0.2283, 0.25, 0.125], ["Ge", "4a", 0, 0, 0], ["Se", "4b", 0, 0, 0.5]], "relaxed_in": "r²SCAN+rVV10", "starting_structure": "a calculated one from the Alexandria database"}, "ground_state": {"method": "r²SCAN+rVV10", "program": "our DFT code", "energy_above_hull_meV_per_atom": 15, "magnetic_order": "none"}, "notes_on_the_results": {"notes": ["Charges from +3 to −3 were calculated, in a supercell of 48 atoms whose images lie 11.5 Å apart. There, at one mean-value k-point, away from Γ, VASP relaxed 36 defect structures with PBEsol, and then, with r²SCAN+rVV10, the best at each charge that the defect held. A relaxation stops, often at its first step in the second functional, once it is predicted to gain under 4 meV more in the first or 8 meV in the second, and that gain is counted. One that runs out of steps may have up to 50 meV left. The size correction (after Kumagai and Oba) uses a static permittivity of 15.5 to 17.1 by axis, from our DFT code's perturbation theory with r²SCAN. That functional gives this crystal a direct gap of only 0.24 eV, so the permittivity is a rough one, from a coarse k-mesh that avoids the points of high symmetry.", "Aligned by the mean electrostatic potential, HSE06's valence-band top lies 0.12 eV below r²SCAN+rVV10's, and its conduction-band bottom 0.15 eV above r²SCAN+rVV10's, whose gap is 0.21 eV with the supercell's settings. Unless it is said below, a deep level stays put while those edges move, so its depth changes by that edge's shift.", "The defect is neutral at every Fermi level, with no level in the gap. No positive state was found to be stable in the gap (though the crossing (+3/0) lies only 0.48 eV inside the valence band). No negative state was found to be stable in the gap (though the crossing (0/−1) lies only 0.21 eV inside the conduction band).", "At a charge of 0, with five unpaired electrons and 83% of the atoms' spin on one Fe, it has 2 Ge at 2.42 Å and 2 Se at 2.46 Å, where In had 2 Ge at 2.59 Å and 2 Se at 2.74 Å, and lies 0.3 Å off the site.", "These energies put the crystal 15 meV per atom above its competing phases of other formulas, which is within the functional's error, so it is taken as level with them, which narrows the chemical potentials' range or fixes them.", "Where Fe has a partly filled d or f shell, its levels are less sure, since r²SCAN misplaces such a shell. At a charge of +3 a state with four unpaired electrons lay lowest in PBEsol, but had some of its charge in a band. So the one that was kept, with no unpaired electrons, may be an excited state, and that charge more stable than it seems.", "These further numbers aren't settled. A state at a charge of +1 isn't counted, since a carrier is too loosely held for this method to be trusted on its energy. If it is counted, then by r²SCAN+rVV10's own states, at +3, +2, +1, 0, −1, −2 and −3, (+1/0) lies 0.08 eV above the valence-band top. A carrier in a wide orbital is counted from its band edge there, and moves with it from r²SCAN to HSE06. The energy of so spread a hole depends on the cell. At its one k-point, the perfect crystal's highest filled level lies 0.10 eV below the valence-band top.", "With the Fermi level at the valence-band top, the formation energy is 3.14 eV at a charge of +3 and 3.84 eV at −2. By these runs those charges are never stable, and in a larger cell the defect may not keep them.", "The remaining notes are on the crystal's structure and ground state.", "In r²SCAN+rVV10, a gap as narrow as this crystal's is often half the real one, or less."]}, "run_times": {"this_property": ["Our DFT code, r²SCAN single point, 2 runs (8 atoms): 6 s (36 k-points) and 12 s (200 k-points) on 4 vCPUs (AMD EPYC).", "Our DFT code, r²SCAN single point with band energies, 4 runs (8 atoms): from 7 s (75 k-points, bands at 4 k-points) to 19 s (5×5×5 k-mesh, bands at 70 k-points) on 4 vCPUs, summing to 47 s.", "Our DFT code, HSE06 single point with band energies, 2 runs (8 atoms, 75 k-points): 56 s (bands at 1 k-point) and 68 s (bands at 3 k-points) on 16 vCPUs (AMD EPYC).", "Our DFT code, r²SCAN DFPT permittivity and Born charges with their ground state (8 atoms, 32 k-points): 7.5 min on 4 vCPUs (Intel Xeon 6975P-C).", "Our DFT code, r²SCAN DFPT Γ-point phonons with their ground state (8 atoms, 32 k-points): 12 min on 4 vCPUs (Intel Xeon 6975P-C).", "pydefect, finite-size charge corrections, 39 runs: 2 to 3 s each on 4 vCPUs, summing to 85 s.", "Its runs, timed or not, include those on the perfect crystal, and any on an element, but not those behind its hull of competing phases."]}}